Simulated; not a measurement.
{"formula": "CrPO4", "space_group": "Imma", "property": "vacancy", "of": {"defect": "P vacancy", "site": ["P", "8g", 0.25, 0.5732, 0.25], "charge": 0}, "method": {"name": "r²SCAN+U (U = 1 eV on Cr) supercell, relaxed in a fixed cell", "program": "dft", "known_error": ""}, "notes": ["It is in an antiferromagnetic supercell of 144 atoms that repeats every 12.2 Å.", "No start put an electron or a hole on a chosen atom, so a lower state in which one is trapped may have been missed.", "In the compound the chemical potential of P is at most its element's, and wherever it is lower, the vacancy costs less by as much.", "Only the neutral defect was calculated, though in a crystal with a gap a charged one may cost less.", "An element's sites are numbered in the order in which the structure lists them.", "The remaining notes are on the crystal's structure and ground state.", "In our tests on oxides, the gap in r²SCAN with a U missed measured ones by 0.5 eV on average, and was about as often too wide as too narrow.", "r²SCAN+U can choose the wrong magnetic order, or give one to a crystal that really has none."], "values": {"formation_energy_with_its_atom_put_in_its_element_eV": 10.98, "the_same_with_no_atom_moved_eV": 13.98, "element_as": "black P (space group Cmce; measured enthalpies usually start from red P or else from white P, which lies higher)", "change_of_net_moment_muB": 3.0}, "structure": {"cell": {"a": 10.451, "b": 12.935, "c": 6.316}, "sites": [["Cr", "4a", 0, 0, 0], ["Cr", "8g", 0.25, 0.1343, 0.25], ["P", "4e", 0, 0.25, 0.0823], ["P", "8g", 0.25, 0.5732, 0.25], ["O", "8h", 0, 0.1506, 0.9563], ["O", "8i", 0.1223, 0.25, 0.2271], ["O", "16j", 0.1389, 0.0096, 0.2151], ["O", "16j", 0.224, 0.1362, 0.5557]], "relaxed_in": "r²SCAN+U (U = 1 eV on Cr)", "starting_structure": "a measured one from the Crystallography Open Database"}, "ground_state": {"method": "r²SCAN+U", "program": "dft", "energy_above_hull_meV_per_atom": 0, "magnetic_order": "antiferromagnetic"}, "notes_on_the_results": {"notes": ["Of the sites that DFT relaxed, the cheapest is P2.", "Relaxing moves the nearest atoms: 4 O by between 0.30 Å inwards and 0.33 Å outwards. That counts only the distance from the site, and the whole move is up to 0.74 Å. The distances that shorten by 0.4 Å or more, to under 3.6 Å, are 1 O–O from 2.51 to 1.20 Å, 2 O–O from 3.45 to 2.89 Å and 2 O–O from 3.87 to 3.29 Å.", "The crystal's gap in r²SCAN+U is 2.91 eV, and the vacancy leaves 3.0 electrons in it, about 0.6 eV above the valence band (from 0.4 to 0.8 eV in this cell), and 1.0 empty states in it, about 1.6 eV above the valence band, and 3.0 empty states in it, about 2.2 eV above the valence band (from 1.9 to 2.4 eV in this cell). Further empty levels lie down to about 0.3 eV under the conduction band.", "A learned potential (PET-OMat) gave DFT its first guess. It also pushed the atoms around this vacancy to look for other minima, and the lowest that it reached in that way led DFT to the form that counts. Such a search can miss a still lower one. Eight further starting structures for DFT, on one of the sites, had a new bond or two between the vacancy's anions, or one anion moved into the empty site. Those gave no clearly lower form. Also relaxed: P2 from its first guess, 0.18 eV higher (its largest move is O's 0.33 Å and its highest filled level lies about 0.6 eV above the valence band); P2 from a starting structure with an anion in the empty site, 0.27 eV higher (its largest move is O's 1.43 Å, its shortest new contact is O–O at 1.23 Å and its highest filled level lies about 0.6 eV above the valence band); P2 from a starting structure with bonded anions, 0.83 eV higher (its largest move is O's 1.46 Å, its shortest new contact is O–O at 1.30 Å and its highest filled level lies about 1.1 eV above the valence band); P2 from a starting structure with bonded anions, 0.97 eV higher; P2 from a starting structure with bonded anions, 2.25 eV higher; P2 from a starting structure with an anion in the empty site, 2.42 eV higher; P2 from a starting structure with bonded anions, 2.80 eV higher. A further site was relaxed only with that potential, which can't rule out P1."]}, "run_times": {"this_property": ["Choice of a supercell: 1 s on 16 vCPUs (AMD EPYC).", "The learned potential PET-OMat, relaxations of a supercell with a vacancy (143 atoms, 2 defect positions): 3.7 min on 16 vCPUs (AMD EPYC).", "r²SCAN+U relaxation in a fixed cell, 12 runs (4 k-points, spin-polarised): from 73 s (144 atoms, 6 steps) to 15 min (143 atoms, 16 steps) on 16 vCPUs, summing to 63 min.", "r²SCAN+U single point, 5 runs (spin-polarised): from 17 s (72 atoms, 8 k-points) to 3.2 min (143 atoms, 16 k-points) on 16 vCPUs, summing to 6.8 min.", "Together these used 20 vCPU-hours.", "Its runs, timed or not, include those on the perfect crystal, but not any shared ones behind its element's energy."]}}